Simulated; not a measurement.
{"formula": "Cs2Nb4O11", "space_group": "Imma", "property": "refractive index and optical absorption", "method": {"name": "r²SCAN by independent particles, moved to HSE06's gap, without excitons, local fields, phonons or spin–orbit coupling", "program": "dft", "known_error": "In our tests on 54 crystals with direct gaps over 1.2 eV, it missed the refractive index measured below the gap by 3% on average, while Abbe numbers were about a quarter too high, and absorption near the edge was often only half the measured."}, "notes": ["The onsets share the error of HSE06's gap. In our tests on 35 oxides of early transition metals to which it gave over 4 eV, HSE06's gap was always wider than the measured one, mostly an edge of absorption, by 1.0 eV on average.", "The remaining notes are on the crystal's structure and ground state.", "In a wide-gap oxide of Ti, V, Nb, Ta, Mo or W, the gap in r²SCAN is typically 0 to 15% below the measured edge of absorption, by our tests."], "values": {"refractive_index_at_long_wavelengths": 2.04, "electronic_permittivity": 4.15, "refractive_index_at_589_nm": 2.1, "refractive_index_at_589_nm_by_polarisation": {"along a": 2.16, "along b": 2.04, "along c": 2.1}, "birefringence_at_long_wavelengths": 0.102, "birefringence_at_589_nm": 0.119, "abbe_number": 23, "onset_of_direct_absorption_at_1_per_μm_eV": 4.76, "onset_above_band_gap_eV": 0.19, "onset_of_direct_absorption_at_10_per_μm_eV": 5.03, "direct_absorption_at_589_nm_per_μm": 0, "efficiency_of_an_ideal_solar_cell_0.5_μm_thick_by_direct_absorption_percent": 0.0}, "structure": {"cell": {"a": 7.456, "b": 29.029, "c": 10.566}, "sites": [["Cs", "8h", 0, 0.0576, 0.3756], ["Cs", "8h", 0, 0.1741, 0.6048], ["Nb", "4a", 0, 0, 0], ["Nb", "4e", 0, 0.25, 0.0199], ["Nb", "8g", 0.25, 0.1884, 0.25], ["Nb", "8g", 0.25, 0.5616, 0.25], ["Nb", "8h", 0, 0.1247, 0.9889], ["O", "8h", 0, 0.065, 0.6897], ["O", "8h", 0, 0.0655, 0.0623], ["O", "8h", 0, 0.197, 0.2999], ["O", "8h", 0, 0.198, 0.9221], ["O", "8i", 0.2024, 0.25, 0.126], ["O", "16j", 0.1861, 0.0163, 0.8762], ["O", "16j", 0.1858, 0.1131, 0.8738], ["O", "16j", 0.1889, 0.1497, 0.1174]], "relaxed_in": "r²SCAN", "starting_structure": "a calculated one from the Materials Cloud three-dimensional crystals database, as copied in the data set Massive Atomic Diversity"}, "ground_state": {"method": "r²SCAN", "program": "dft", "energy_above_hull_meV_per_atom": 0, "magnetic_order": "none"}, "notes_on_the_results": {"notes": ["Every transition is moved up by 1.01 eV, which makes the least direct gap 4.66 eV, as in HSE06. The band gap in HSE06 is 4.58 eV, and without phonons nothing is absorbed between the two.", "The transition across r²SCAN's least direct gap, at Γ, is weak: its Kane energy 2|p|²/m is 0.03 eV, as a mean over polarisations (0.00 along a, 0.00 along b and 0.08 along c). That is summed over the 2 transitions within about 0.03 eV of the lowest. The first transition at that point whose mean Kane energy is 1 eV or more lies 0.54 eV higher.", "The polarisations' onsets lie close together: their spread, from where one reaches 1 per μm to where all do, is 0.08 eV.", "Up to 12 eV, the mean ε₂, smoothed by 0.1 eV, has peaks of 8.6 at 5.8 eV and 3.9 at 10.3 eV."]}, "run_times": {"this_property": ["HSE06 single point with band energies (68 atoms, 9 k-points, bands at 1 k-point): 65 s on 32 vCPUs (Intel Xeon).", "r²SCAN single point with independent-particle optics (68 atoms, 15 k-points, 581 bands, k·p interpolation between the k-points): 2.1 min on 16 vCPUs (AMD EPYC).", "r²SCAN single point with independent-particle optics (68 atoms, 15 k-points, 1 k-point for the optics, 206 empty bands): 47 s on 16 vCPUs (AMD EPYC).", "Together these used 82 vCPU-minutes."]}}